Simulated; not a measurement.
{"formula": "NpOI", "space_group": "P4/nmm", "property": "magnetic ordering temperature, exchange couplings and magnons", "method": {"name": "r²SCAN linear response, with a classical Monte Carlo", "program": "The DFT code and UppASD 6.0.2", "known_error": "Our tests had too few crystals with such spins to give its error."}, "notes": ["These values belong to the calculated collinear order, which may well not be the real one, and another order would have others.", "The spins are turned slightly, with all the electrons free to relax, and the energy is mapped on E = −Σ J e·e over pairs of unit vectors, so a positive J favours parallel spins.", "The response is on a k-mesh of 72 points, with 132 empty bands and a smearing of 0.05 eV.", "The Curie–Weiss temperature is much rougher than an ordering temperature, and can have the wrong sign where couplings compete.", "With the same couplings, quantum spins S would have mean-field and Curie–Weiss temperatures (S + 1)/S times as large as these classical ones.", "The remaining notes are on the crystal's structure and ground state.", "A partly filled 5f shell has several states in r²SCAN, and a calculation can end in one that is up to 0.1 eV per atom above the lowest, with another gap and another ranking of the magnetic orders.", "The ground state's moments on neptunium are the spins alone, without the orbital moments that spin–orbit coupling brings. The real moments on neptunium, and their order, may be quite different, or they may vanish.", "r²SCAN puts the filled 5f levels of neptunium too high and the empty ones too low, so the real gap may be much wider than r²SCAN's, as it was by 1.5 to 2 eV in our tests of three dioxides.", "With spin–orbit coupling a gap in r²SCAN+rVV10 is usually too narrow, so it needn't be nearer the real one than the gap without.", "r²SCAN+rVV10 can choose the wrong magnetic order, or give one to a crystal that really has none."], "caution": "Some of these results are doubtful; see the notes after them.", "structure": {"origin_choice": 2, "cell": {"a": 4.08, "c": 8.918}, "sites": [["Np", "2c", 0.25, 0.25, 0.127], ["O", "2a", 0.75, 0.25, 0], ["I", "2c", 0.25, 0.25, 0.6717]], "relaxed_in": "r²SCAN+rVV10", "starting_structure": "a measured one from the Crystallography Open Database"}, "values": {"neel_temperature_K": null}, "ground_state": {"method": "r²SCAN+rVV10", "program": "dft", "energy_above_hull_meV_per_atom": 0, "magnetic_order": "antiferromagnetic", "kind_of_order_is_decided_in_this_method": false}, "notes_on_the_results": {"notes": ["Because of the f moments of Np, none of the figures below is given as a value.", "In this calculation it is an insulator. Its spins are Np 3.96 μB, with what they induce around them. Spin–orbit coupling is left out, and the functional describes the f moments of Np badly, so what follows may be far from the truth.", "The chief couplings in meV, each with the first atom's number of such neighbours and how their spins lie: Np–Np −3.88 (2 at 3.67 Å, opposed), −0.17 (2 at 3.67 Å, parallel), −0.93 (2 at 4.08 Å, parallel), +0.24 (2 at 4.08 Å, opposed), +0.47 (4 at 5.77 Å, opposed), +0.01 (8 at 9.27 Å, half opposed).", "All of one atom's couplings add up to: Np +3.08 meV. In such a sum each counts as positive where it favours this order. The model fades them out between 7 and 14 Å, and each sum is of the faded ones, though the chief couplings are given whole. Pairs that the crystal's symmetry relates have different couplings in this order, which no Heisenberg model on a rigid lattice would give. The couplings are therefore averaged, and then add up to: Np −1.92 meV. In the model, parallel spins lie 2.8 meV per spin above this order, with the structure held.", "Cooled in UppASD, the model ends in a spiral or canted state, 5.2 meV per spin below this order. In that state the Np–Np pairs at 3.67 Å that are parallel in this order have a mean cosine of −1.00, and the Np–Np pairs at 5.77 Å that are opposed in this order have a mean cosine of +1.00. That is for the averaged couplings. With those that were calculated, a small turn lowers this order's energy markedly, so a canted state or another order may lie lower.", "In a classical Monte Carlo (UppASD) the cooled state orders at 17 K, against 33 K in mean field. That state isn't the collinear order that was calculated. Couplings from small turns may not hold so far from the calculated order, so they suggest only that turning some spins would lower it. In one direction its order has next to no stiffness, since its layers or chains are hardly coupled or since couplings cancel, and a lone layer or chain of such spins never quite orders. So the Monte Carlo's figure is only an estimate: the temperature at which the order spreads across the finite sample that was simulated, or across one of its layers. Whether and where the real crystal orders would depend on its anisotropy and on quantum fluctuations, which are left out. The Curie–Weiss temperature is −29 K.", "In our tests this response put near neighbours' couplings up to about 4 meV too far in favour of the order that it started from. With couplings as weak as these, that can decide whether the order is stable, and raise its temperature and its magnons' energies and speeds.", "The remaining notes are on the crystal's structure and ground state.", "The magnetic order is undecided, since the states that were compared may fill their orbitals differently.", "In rougher runs, whose k-points may differ, another magnetic order has nearly the lowest one's energy, and a gap in r²SCAN+rVV10 that is about 0.3 eV narrower. Relaxing the crystal in its magnetic order failed or led to another order, so its structure is not its own minimum.", "An earlier run with moments ended about 11 meV per atom below the ground state that is given, in a state of the electrons that the final runs didn't find again. So the crystal's energy is probably too high by about that, and the differences between its magnetic orders are in doubt."]}, "run_times": {"this_property": ["r²SCAN single point (12 atoms, 60 k-points, spin-polarised, light settings): 71 s on 4 vCPUs (AMD EPYC).", "r²SCAN single point with exchange couplings (12 atoms, 72 k-points, spin-polarised): 3.6 min on 16 vCPUs (AMD EPYC).", "UppASD, classical Heisenberg Monte Carlo temperature scan with the model's ground state (4 spins and 308 couplings per cell, supercells of some thousands of spins): 51 s on 16 vCPUs (AMD EPYC).", "Together these used 76 vCPU-minutes."]}}